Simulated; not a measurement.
{"formula": "TiRhGa", "space_group": "P6_3/mmc", "property": "optical response and colour of a metal", "method": {"name": "r²SCAN", "program": "dft", "known_error": "In our tests on 21 metals, its reflectance near 633 nm missed the measured one by 4 percentage points in the median, but by 19 to 28 in copper, TiN and AuAl₂, and in an earlier test by 38 in VN."}, "notes": ["The spectrum is that of independent particles, without local fields or spin–orbit coupling. The free electrons' damping isn't calculated, but taken as 0.1 eV. The transitions between bands are smeared by 0.1 eV, and their lifetimes, which would smooth peaks and dips, are left out.", "A reflectance is a flat surface's at normal incidence, and the colour is that of its mirror reflection in daylight. They and ε are means over polarisations. The film is free-standing and has that mean ε, and the sunlight is AM1.5G. The sphere is far smaller than the wavelength, and a value for a range is a mean over photon energy.", "These are the figures of the magnetic order that is given, and can change much with that order. The plasma energy and colour can be far off if the moments are false. Its magnetic order, with its orbitals, has less symmetry than the structure, and so adds to any difference between polarisations. Domains, or warmth, would average that part out.", "The lowest plasmon is taken as the first energy at which ε₁ rises through zero with an ε₂ under 2, or under 5 if that zero is sharp. The strongest peak of energy loss can lie far higher. Over 8 eV ε₁ often grazes zero, so the plasmon can be many eV wide, and another zero could have counted. Its energy hasn't been tested against measurement."], "caution": "The crystal's structure or ground state is in some doubt; see the notes after the results.", "values": {"unscreened_plasma_energy_of_free_electrons_eV": 3.78, "least_unscreened_plasma_energy_over_polarisations_eV": 3.11, "polarisation_of_plasmon_and_onset": "across c", "lowest_plasmon_eV": 16.17, "interband_onset_eV": null, "reflectance_percent": {"450 nm": 54, "550 nm": 57, "633 nm": 57, "650 nm": 57}, "permittivity_at_633_nm": {"ε1": -3.3, "ε2": 22}, "interband_ε2": {"0.5 eV": 67, "0.75 eV": 82, "1 eV": 51, "1.25 eV": 35, "1.5 eV": 26, "2 eV": 22, "3 eV": 13, "5 eV": 8.7}, "plasmonic_quality_−ε1/ε2_at_633_nm": 0.15, "colour_CIELAB": {"L*": 80, "a*": -1, "b*": 3, "C*": 3}, "sunlight_absorbed_by_an_opaque_piece_percent": 39, "daylight_through_a_10_nm_film_percent": 23, "width_of_hyperbolic_range_eV": 0.0, "absorption_of_a_small_sphere_in_water_um2_per_um3": {"400 to 700 nm": 15, "700 to 1350 nm": 4.9}, "mean_interband_ε2_from_800_to_2500_nm": 52}, "structure": {"cell": {"a": 4.371, "c": 5.271}, "sites": [["Ti", "2a", 0, 0, 0], ["Rh", "2c", "1/3", "2/3", 0.25], ["Ga", "2d", "1/3", "2/3", 0.75]], "relaxed_in": "r²SCAN", "starting_structure": "a calculated one from the Open Quantum Materials Database"}, "ground_state": {"method": "r²SCAN", "program": "dft", "energy_above_hull_meV_per_atom": 19, "magnetic_order": "antiferromagnetic"}, "notes_on_the_results": {"notes": ["The free electrons' plasma energy is 3.78 eV (4.1 across c and 3.1 along c). The plasmon is given for light polarised across c, where the crystal conducts best. That polarisation's ε₁ first rises through zero at 1.61 eV, but with an ε₂ of 20 that is too damped to count as a plasmon. The lowest zero that is sharp, or has little loss, is the plasmon at 16.17 eV. By axis, the lowest plasmons are: none under 8 eV (a zero at 1.61 eV is too damped) across c and 7.12 eV (a zero at 0.26 eV is too damped) along c.", "Up to 8 eV, the mean ε₂ of the transitions between bands has a local peak of 85 at 0.7 eV. For light polarised across c, the ε₂ of the transitions between bands is already over 1 at 0.3 eV, the lowest energy that is looked at, so no onset is given. A clear window, in which it stays under 1 just above the plasmon, is looked for only where the plasmon lies under 5 eV.", "At 633 nm, by axis, ε is 2.0 + 19i across c and −14 + 28i along c. Depending on the polarisation, it reflects 51% across c and 69% along c, a contrast of 18 points.", "The absorption of a small sphere of it in water has no strong, clear peak between 0.5 and 5 eV, but rises to 60 μm² per μm³ by 5 eV. The sphere's plasmon needs ε₁ near −3.5 and a small ε₂.", "From 1.60 eV to 3.38 eV, ε₁ is negative for one polarisation and positive for another, and that is the widest of several such stretches. But to count as hyperbolic it has to be larger in size than ε₂ in both, and no such range is 0.05 eV wide. Within that stretch it comes nearest at 2.60 eV, where ε is 2.4 + 16i across c and −12 + 11i along c.", "The remaining notes are on the crystal's structure and ground state.", "Another structure of this formula, one built by analogy with a form of HfRhGa, in space group P-62m, lies 16 meV per atom below the crystal.", "Only some starts reach its moments, and DFT often gives such a metal moments that the real one lacks, so this one's may not be real.", "In its magnetic order, a distortion shifts atoms by up to 0.02 Å, which is averaged out in the structure that is given."]}, "run_times": {"this_property": ["r²SCAN single point with independent-particle optics (12 atoms, 864 k-points, 180 bands, k·p interpolation between the k-points, spin-polarised): 3.8 min on 16 vCPUs (AMD EPYC)."]}}